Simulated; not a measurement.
{"formula": "TlAuZrSe3", "space_group": "P2_1/m", "property": "electric field gradients and quadrupole couplings", "method": {"name": "r²SCAN+rVV10", "program": "dft", "known_error": "These runs use's own PAW data, which differ from the ground state's."}, "notes": ["The gradients are for atoms at rest. Vzz is the tensor's principal value of largest size. A coupling is the size of eQVzz/h, for the isotope's tabulated quadrupole moment Q (Stone, IAEA, INDC(NDS)-0833, 2021). A site's number counts its element's sites in the structure's order.", "Spin–orbit coupling is left out, which can move the gradients at and beside Tl and Au. In our tests it moved some heavy elements' by next to nothing, and Bi's in Bi₂Se₃ by over half.", "We haven't compared a gradient at Tl with measurement, so the known error doesn't cover it.", "The remaining notes are on the crystal's structure and ground state.", "Without spin–orbit coupling, a narrow gap in r²SCAN+rVV10 of a compound of Sb, Te, Hg or Tl can be too wide as well as too narrow."], "caution": "Some of these results are doubtful; see the notes after them.", "values": {"sites": {"Tl": {"Vzz_1e21_V_per_m2": 4.69, "asymmetry": 0.95}, "Au": {"Vzz_1e21_V_per_m2": -7.98, "asymmetry": 0.41, "Vzz_axis": "towards a neighbouring Se", "isotope": "197Au", "quadrupole_coupling_size_MHz": 106, "highest_NQR_line_MHz": 54.2}, "Zr": {"Vzz_1e21_V_per_m2": -4.52, "asymmetry": 0.46, "isotope": "91Zr", "quadrupole_coupling_size_MHz": 19.2, "highest_NQR_line_MHz": 5.55}, "Se1": {"Vzz_1e21_V_per_m2": 22.7, "asymmetry": 0.07}, "Se2": {"Vzz_1e21_V_per_m2": 20.5, "asymmetry": 0.39}, "Se3": {"Vzz_1e21_V_per_m2": -3.0, "asymmetry": 0.18}}}, "structure": {"cell": {"a": 8.151, "b": 3.894, "c": 10.046, "beta": 110.35}, "sites": [["Tl", "2e", 0.2365, 0.25, 0.2052], ["Au", "2e", 0.436, 0.25, 0.8879], ["Zr", "2e", 0.8027, 0.25, 0.3347], ["Se", "2e", 0.4117, 0.25, 0.6292], ["Se", "2e", 0.778, 0.25, 0.0646], ["Se", "2e", 0.9488, 0.25, 0.6285]], "relaxed_in": "r²SCAN+rVV10", "starting_structure": "a calculated one from the Alexandria database"}, "ground_state": {"method": "r²SCAN+rVV10", "program": "dft", "energy_above_hull_meV_per_atom": 34, "magnetic_order": "none"}, "notes_on_the_results": {"notes": ["By Löwdin's projections in the DFT code, Au's d orbitals hold 9.69 electrons, and dxy + dx²−y² − (dxz + dyz)/2 − dz² is +0.06, with z along the axis of Vzz. These counts move charge from anions to cations, so they compare only between sites with like neighbours, and to about 0.03 electron. A positive imbalance makes Vzz more positive, but uneven p orbitals, which aren't counted, often outweigh it.", "The gradient at Au is less sure than the known error says. Those of linear gold(I) were 11 to 38% too small, and those of square-planar gold(III) up to 1.9 mm/s off, most of all where the measured one is near zero.", "Where the asymmetry is near 1, Vzz's sign and axis say little."]}, "run_times": {"this_property": ["r²SCAN+rVV10 single point with electric field gradients (12 atoms, 140 k-points): 57 s on 4 vCPUs (Intel Xeon).", "r²SCAN+rVV10 single point (12 atoms, 140 k-points): 26 s on 16 vCPUs (Intel Xeon).", "Together these used 11 vCPU-minutes."]}}